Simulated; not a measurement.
{"material": "amorphous SiO₂/largely crystalline HfO₂ with an oxide layer of 50% Tc and 50% Yb", "family": "dipole layers between amorphous silica and largely crystalline hafnia", "design": {"dopant": "Tc", "codopant": "Yb", "share": 50}, "added_cations_1e14_per_cm2": {"Tc": 3.63, "Yb": 3.63}, "method": "Learned potentials made this structure. NEP89 quenched the two films, and PET-MAD relaxed them, and then, with every mass set to 25 u, melted the middle of the stack at 5000 K, held it at 3200 K for 4.5 ps, cooled it to 1400 K in 9 ps and then to 100 K, and relaxed it. r²SCAN in VASP at 420 eV (PAW, Γ point, dipole correction) then relaxed it for up to 12 steps, towards 0.12 eV/Å. Atoms tagged 0 stayed where the potentials put them, and those tagged 2 moved as one body. A threshold shift is the vacuum step of a blank, which is the same stack with a layer of HfO₂, less this stack's. The learned potential is poor for open 4f shells, so it melted Lu in place of Yb, and only the DFT relaxation tells the two apart. There Yb is trivalent, with its 4f electrons held in the core, so their levels are left out of the gap. In trials with Tc alone, no chain of bonds joined the silica to the hafnia in 8 of 11 cells. The shift of such a cell is that of two separate faces with the oxide between them, and not of a bonded gate stack. Our DFT code has no PAW file of Eu, Gd or Yb with 4f in the core, so VASP calculated these cells. The undoped ones are our DFT code's.", "check_against_measurements": "This method missed its check: for six elements, differences between mean shifts were 0.32 V off, where 0.25 was allowed and predicting no change gives 0.44. That supports a large change's direction, and not its size. The other quantities are unchecked. No measured shift was compared for Tc. No measured shift was compared for Yb.", "limits": "There is no silicon channel, gate metal or fixed charge, and the layer was put at the interface by hand. The potentials have no explicit long-range electrostatics. PET-MAD's energies favour large dipoles more than r²SCAN's do, so it probably exaggerates differences between layers. The slab's free faces can set its gap. The melt's height is fixed by an assumed volume for each oxide, which the added thickness mostly repeats.", "note": "This is one small glass. Its step scatters from glass to glass by 0.6 to 1.2 V, depending on the layer, so only the mean of many is a prediction. A state's shares are of its weight inside VASP's PAW spheres, and another division would give other shares.", "zero_of_the_shifts": "The blank only adds HfO₂ to HfO₂, which should shift nothing, yet its vacuum step lies 0.26 ± 0.05 V from that of the stack with no layer, for an unknown cause. So the zero of these shifts is unsure by about that much, and those from the blank were mostly more negative than the measured ones.", "r2SCAN": {"vacuum_step_hafnia_less_silica_eV": -1.775, "slab_gap_eV": 1.856, "highest_filled_state_shares": {"O": 0.76, "Si": 0.0, "Hf": 0.01, "Yb": 0.22, "Tc": 0.0}, "lowest_empty_state_shares": {"O": 0.36, "Si": 0.0, "Hf": 0.03, "Yb": 0.02, "Tc": 0.59}, "threshold_shift_V": 0.545, "largest_force_left_eV_per_angstrom": 0.323, "dopants": {"Tc": {"effective_coordination_number": 4.03, "oxygen_bond_angstrom": 1.723, "share_of_its_oxygens_on_Si": 0.0, "share_of_its_oxygens_on_Hf": 0.35}, "Yb": {"effective_coordination_number": 4.93, "oxygen_bond_angstrom": 2.191, "share_of_its_oxygens_on_Si": 0.12, "share_of_its_oxygens_on_Hf": 0.47}}, "Si_O_Si_bridges": 47, "oxygens_on_one_Si": 2, "O_O_bonds": 0}, "structure_from_the_learned_potentials": {"cell_angstrom": [10.5, 10.5, 31.0], "elements": "O Si O O Si Si O O O O O Si O Si O Si O O Si O O O O Si Si O Si O Si O Si O O O Si Si O O Si O O O Si O Si O Si Si Si O O O Si Si O O O Si O O O O O O O Si O O O O O O O O O Hf Hf O O O O O O O O Hf O O O O O O O Hf O O O O O O Hf Hf O O O O Hf O Hf Hf O O O Hf Hf O O O O Hf O O O Hf O Hf O O O Hf Hf Hf O Hf O Hf O Hf Hf Hf Hf O O Hf O Yb O O O O O O Yb Yb O O O O O O O O O O Yb Tc O O Tc O Tc Tc", "tags": "1000001100100110001011011011110010101011100100010011000011100010000010102122111222221221122212122111122111111221111212211121222222222211112211111111111111111111111111111111", "positions_angstrom": [[8.372, 9.53, 9.708], [5.124, 1.172, 6.308], [5.323, 3.706, 8.646], [8.865, 1.651, 6.011], [7.66, 2.62, 6.53], [10.136, 1.412, 6.981], [7.422, 2.077, 12.493], [3.631, 0.62, 10.387], [8.237, 4.099, 6.278], [4.528, 6.225, 8.652], [10.318, 9.245, 11.972], [8.641, 9.618, 8.138], [7.549, 8.554, 5.286], [3.335, 1.231, 11.87], [2.909, 2.794, 11.941], [0.167, 6.698, 8.672], [8.772, 8.165, 7.436], [3.753, 8.69, 9.113], [2.917, 9.991, 9.463], [9.89, 0.076, 7.86], [9.197, 2.84, 10.62], [4.823, 1.17, 12.571], [0.75, 8.021, 7.876], [9.736, 7.774, 11.578], [0.874, 10.28, 11.324], [2.434, 0.303, 8.172], [7.252, 8.878, 10.698], [8.113, 7.856, 11.606], [2.207, 3.861, 10.946], [3.365, 4.553, 10.095], [5.025, 7.752, 8.697], [9.002, 6.321, 5.468], [6.12, 1.817, 10.348], [10.246, 2.674, 8.01], [8.937, 2.697, 12.247], [6.013, 2.256, 8.843], [9.919, 1.922, 13.254], [3.163, 4.462, 7.249], [10.422, 2.344, 9.67], [1.235, 4.886, 11.723], [6.659, 10.076, 11.609], [3.552, 1.296, 5.928], [1.809, 5.321, 6.946], [1.993, 0.412, 12.369], [9.44, 5.14, 6.496], [1.423, 5.681, 8.5], [2.34, 0.419, 6.562], [0.078, 5.188, 12.821], [8.935, 7.883, 5.828], [7.305, 10.165, 7.414], [1.713, 9.347, 10.308], [9.198, 4.28, 12.734], [4.047, 4.688, 8.641], [1.264, 8.144, 6.327], [5.156, 1.198, 7.946], [0.493, 4.634, 6.226], [6.159, 8.058, 9.831], [6.273, 1.145, 11.801], [0.183, 0.878, 10.343], [9.471, 5.82, 7.974], [0.996, 1.225, 6.156], [10.416, 8.448, 5.423], [10.185, 6.746, 12.737], [2.024, 6.709, 6.08], [6.22, 2.295, 5.818], [6.49, 9.203, 6.365], [7.465, 2.416, 8.134], [5.609, 8.139, 7.221], [10.241, 7.154, 10.152], [2.268, 9.375, 6.04], [1.306, 3.106, 9.87], [5.518, 10.246, 5.631], [4.378, 5.045, 25.664], [0.267, 3.455, 19.824], [6.862, 10.293, 23.896], [8.337, 3.294, 25.283], [1.032, 2.712, 17.962], [2.738, 6.8, 19.864], [4.298, 1.514, 15.338], [1.612, 3.29, 23.897], [4.38, 8.542, 25.66], [6.859, 3.295, 23.9], [9.584, 3.302, 23.696], [4.38, 1.544, 25.661], [5.464, 5.14, 22.046], [5.747, 5.045, 24.19], [4.337, 10.296, 23.703], [4.272, 3.481, 17.309], [6.59, 8.918, 18.104], [1.612, 6.79, 23.899], [1.938, 1.538, 25.711], [9.632, 1.546, 25.649], [5.451, 3.228, 20.206], [0.499, 5.041, 24.182], [3.729, 6.36, 16.586], [7.192, 8.545, 25.712], [1.937, 5.038, 25.712], [9.654, 2.757, 17.106], [2.817, 8.512, 21.844], [0.214, 1.626, 22.094], [1.408, 8.522, 20.281], [0.502, 8.54, 24.18], [4.334, 6.796, 23.705], [2.986, 4.818, 21.35], [7.779, 7.071, 20.568], [8.977, 10.125, 17.23], [6.73, 5.055, 20.389], [8.294, 4.907, 21.738], [6.729, 1.529, 20.432], [0.502, 1.54, 24.179], [7.193, 1.543, 25.71], [5.418, 10.426, 20.112], [0.287, 10.171, 20.041], [9.619, 10.479, 21.555], [4.104, 3.144, 21.677], [1.938, 8.542, 25.711], [7.917, 9.974, 20.506], [6.861, 6.793, 23.901], [1.615, 10.291, 23.894], [1.404, 5.176, 20.125], [3.002, 1.556, 21.589], [5.296, 6.789, 19.974], [9.63, 5.046, 25.656], [9.512, 3.236, 21.47], [9.632, 8.542, 25.652], [8.338, 6.792, 25.284], [4.332, 3.299, 23.706], [9.585, 6.795, 23.695], [7.19, 5.043, 25.714], [3.083, 3.29, 25.29], [8.338, 10.292, 25.281], [5.749, 1.543, 24.189], [9.588, 10.294, 23.695], [3.084, 10.29, 25.287], [7.962, 3.284, 19.83], [6.484, 8.608, 20.21], [10.453, 8.512, 22.007], [4.018, 6.798, 21.561], [3.084, 6.79, 25.29], [5.75, 8.544, 24.189], [3.958, 10.336, 21.539], [6.368, 5.025, 18.387], [0.299, 5.04, 21.993], [9.422, 6.637, 21.626], [1.531, 8.788, 18.138], [4.222, 5.631, 18.334], [8.263, 1.63, 21.706], [6.978, 1.341, 18.174], [0.437, 6.512, 16.388], [8.348, 7.575, 16.289], [6.52, 3.142, 15.75], [1.015, 0.675, 17.104], [7.739, 3.521, 17.672], [10.243, 3.069, 15.011], [2.049, 4.602, 18.272], [3.998, 4.177, 14.643], [6.76, 10.432, 15.725], [0.17, 6.793, 20.038], [2.509, 1.575, 18.794], [3.643, 10.173, 17.034], [5.534, 1.505, 22.11], [8.73, 4.854, 15.62], [0.731, 4.851, 14.254], [8.992, 5.602, 18.194], [2.236, 5.198, 15.853], [7.319, 10.3, 17.292], [5.441, 8.493, 21.977], [1.566, 3.16, 16.084], [2.312, 10.388, 18.015], [2.94, 9.838, 19.784], [9.257, 6.201, 16.605], [4.775, 3.068, 15.716]]}, "structure_after_r2SCAN": {"cell_angstrom": [10.5, 10.5, 31.0], "elements": "O Si O O Si Si O O O O O Si O Si O Si O O Si O O O O Si Si O Si O Si O Si O O O Si Si O O Si O O O Si O Si O Si Si Si O O O Si Si O O O Si O O O O O O O Si O O O O O O O O O Hf Hf O O O O O O O O Hf O O O O O O O Hf O O O O O O Hf Hf O O O O Hf O Hf Hf O O O Hf Hf O O O O Hf O O O Hf O Hf O O O Hf Hf Hf O Hf O Hf O Hf Hf Hf Hf O O Hf O Yb O O O O O O Yb Yb O O O O O O O O O O Yb Tc O O Tc O Tc Tc", "tags": "1000001100100110001011011011110010101011100100010011000011100010000010102122111222221221122212122111122111111221111212211121222222222211112211111111111111111111111111111111", "positions_angstrom": [[8.371, 9.533, 9.71], [5.124, 1.172, 6.308], [5.323, 3.706, 8.646], [8.865, 1.651, 6.011], [7.66, 2.62, 6.53], [10.136, 1.412, 6.981], [7.34, 2.095, 12.518], [3.606, 0.605, 10.396], [8.237, 4.099, 6.278], [4.528, 6.225, 8.652], [10.324, 9.21, 11.979], [8.641, 9.618, 8.138], [7.549, 8.554, 5.286], [3.306, 1.207, 11.877], [2.871, 2.762, 11.918], [0.167, 6.698, 8.672], [8.772, 8.165, 7.436], [3.753, 8.69, 9.113], [2.904, 9.979, 9.461], [9.89, 0.076, 7.86], [9.06, 2.693, 10.559], [4.785, 1.152, 12.59], [0.75, 8.021, 7.876], [9.734, 7.733, 11.603], [0.873, 10.251, 11.324], [2.434, 0.303, 8.172], [7.25, 8.88, 10.702], [8.11, 7.855, 11.611], [2.183, 3.886, 10.98], [3.34, 4.525, 10.082], [5.025, 7.752, 8.697], [9.002, 6.321, 5.468], [6.085, 1.804, 10.347], [10.246, 2.674, 8.01], [8.848, 2.686, 12.191], [6.013, 2.256, 8.843], [9.826, 1.921, 13.213], [3.163, 4.462, 7.249], [10.373, 2.33, 9.672], [1.311, 4.918, 11.866], [6.646, 10.077, 11.613], [3.552, 1.296, 5.928], [1.809, 5.321, 6.946], [1.985, 0.365, 12.387], [9.44, 5.14, 6.496], [1.423, 5.681, 8.5], [2.34, 0.419, 6.562], [0.029, 5.125, 12.851], [8.935, 7.883, 5.828], [7.305, 10.165, 7.414], [1.697, 9.322, 10.292], [9.149, 4.284, 12.548], [4.047, 4.688, 8.641], [1.264, 8.144, 6.327], [5.156, 1.198, 7.946], [0.493, 4.634, 6.226], [6.156, 8.06, 9.834], [6.228, 1.139, 11.805], [0.245, 0.884, 10.346], [9.471, 5.82, 7.974], [0.996, 1.225, 6.156], [10.416, 8.448, 5.423], [10.158, 6.699, 12.774], [2.024, 6.709, 6.08], [6.22, 2.295, 5.818], [6.49, 9.203, 6.365], [7.465, 2.416, 8.134], [5.609, 8.139, 7.221], [10.24, 7.122, 10.168], [2.268, 9.375, 6.04], [1.154, 3.234, 9.953], [5.518, 10.246, 5.631], [3.915, 4.6, 25.892], [-0.153, 3.05, 20.015], [6.399, 9.849, 24.124], [7.874, 2.85, 25.511], [0.648, 2.383, 18.13], [2.307, 6.385, 20.134], [4.048, 1.117, 15.5], [1.15, 2.846, 24.126], [3.917, 8.098, 25.889], [6.396, 2.85, 24.129], [9.122, 2.858, 23.924], [3.918, 1.099, 25.889], [5.03, 4.702, 22.292], [5.284, 4.6, 24.419], [3.875, 9.851, 23.932], [3.906, 3.006, 17.523], [6.227, 8.477, 18.354], [1.15, 6.346, 24.128], [1.475, 1.094, 25.939], [9.169, 1.102, 25.878], [5.05, 2.782, 20.461], [0.036, 4.597, 24.411], [3.452, 5.936, 16.899], [6.729, 8.101, 25.94], [1.474, 4.594, 25.941], [9.306, 2.486, 17.218], [2.389, 8.081, 22.089], [-0.224, 1.192, 22.323], [0.992, 8.1, 20.514], [0.039, 8.095, 24.408], [3.871, 6.352, 23.933], [2.58, 4.37, 21.548], [7.361, 6.63, 20.837], [8.708, 9.617, 17.686], [6.318, 4.621, 20.661], [7.895, 4.466, 21.962], [6.302, 1.077, 20.693], [0.04, 1.096, 24.408], [6.73, 1.098, 25.939], [5.01, 9.967, 20.357], [-0.132, 9.749, 20.291], [9.193, 10.04, 21.796], [3.675, 2.696, 21.908], [1.475, 8.098, 25.939], [7.494, 9.507, 20.778], [6.398, 6.349, 24.129], [1.152, 9.847, 24.123], [0.987, 4.756, 20.358], [2.59, 1.113, 21.826], [4.882, 6.349, 20.236], [9.168, 4.602, 25.885], [9.101, 2.79, 21.68], [9.17, 8.098, 25.88], [7.875, 6.348, 25.512], [3.87, 2.855, 23.934], [9.122, 6.35, 23.924], [6.728, 4.599, 25.942], [2.62, 2.845, 25.518], [7.876, 9.848, 25.509], [5.287, 1.099, 24.417], [9.125, 9.85, 23.924], [2.622, 9.846, 25.515], [7.572, 2.83, 20.097], [6.06, 8.153, 20.467], [10.035, 8.067, 22.246], [3.584, 6.37, 21.804], [2.622, 6.345, 25.518], [5.288, 8.1, 24.417], [3.524, 9.892, 21.764], [6.009, 4.573, 18.675], [-0.116, 4.597, 22.221], [9.015, 6.197, 21.855], [1.069, 8.411, 18.363], [3.841, 5.123, 18.623], [7.841, 1.18, 21.936], [6.65, 0.873, 18.47], [0.118, 6.144, 16.597], [8.023, 7.207, 16.467], [6.229, 2.76, 16.065], [0.581, 0.364, 17.276], [7.402, 3.076, 17.976], [9.979, 2.853, 15.107], [1.679, 4.208, 18.527], [3.752, 3.813, 14.894], [6.625, 10.017, 16.021], [-0.256, 6.358, 20.265], [2.015, 1.188, 19.052], [3.138, 9.828, 17.286], [5.096, 1.063, 22.348], [8.514, 4.628, 15.53], [0.522, 4.663, 14.329], [8.621, 5.106, 18.227], [1.952, 4.925, 16.009], [7.063, 9.831, 17.617], [5.005, 8.052, 22.226], [1.234, 2.922, 16.268], [1.801, 10.024, 18.245], [2.509, 9.422, 20.022], [8.933, 5.824, 16.704], [4.485, 2.662, 15.94]]}, "run_times": ["melt and quench of 2 cells with the learned potential PET-MAD, 64 runs (172 atoms): 3,918 to 6,129 s each on 4 vCPUs (AMD EPYC).", "r²SCAN relaxation in VASP, 125 runs (172 atoms): 1,512 to 23,569 s each on 16 vCPUs (AMD EPYC, Intel Xeon).", "HSE06 single point in VASP, 4 runs (172 atoms): 1,584 to 2,868 s each on 16 vCPUs (AMD EPYC).", "r²SCAN relaxation in VASP, with no result as it passed its time limit, 2 runs: 24,004 s each on 16 vCPUs (AMD EPYC)."]}